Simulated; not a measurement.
{"formula": "MnVCl6", "space_group": "P1", "property": "magnetic ordering temperature, exchange couplings and magnons", "method": {"name": "r²SCAN+U+rVV10 (U = 1.7 eV on Mn and 1 eV on V) fit to collinear orders' energies, with a classical Monte Carlo", "program": "The DFT code and UppASD 6.0.2", "known_error": "On oxides and fluorides with a U it was mostly too low, and came within a quarter of the measured ordering temperature for 7 of 9 in our first test but only 1 of 11 in a second, where it gave 0.1 to 2 times the measured one, and it was far too high for a ferromagnetic iodide."}, "notes": ["The couplings are from the energies of collinear orders, with the relaxed crystal held. 29 runs were made, in cells of up to 32 atoms. The k-meshes have 30 to 120 points.", "The Curie–Weiss temperature is much rougher than an ordering temperature, and can have the wrong sign where couplings compete.", "A coupling's neighbours are the number of such pairs that an atom of its first site has, on average.", "With a U the couplings and magnons may still be too strong. Classical spins order too low, which can hide that in the temperature.", "The remaining notes are on the crystal's structure and ground state.", "In our tests on five chlorides and bromides, the gap in r²SCAN with a U was up to 1.5 eV too narrow.", "r²SCAN+U+rVV10 can choose the wrong magnetic order, or give one to a crystal that really has none."], "caution": "Some of these results are doubtful; see the notes after them.", "structure": {"cell": {"a": 6.037, "b": 6.03, "c": 6.094, "alpha": 79.33, "beta": 71.84, "gamma": 61.99}, "sites": [["Mn", "1a", 0, 0, 0], ["V", "1a", 0.6577, 0.6572, 1.0011], ["Cl", "1a", 0.0487, 0.3389, 0.7745], ["Cl", "1a", 0.2632, 0.9735, 0.224], ["Cl", "1a", 0.4293, 0.6837, 0.7522], ["Cl", "1a", 0.5992, 0.3436, 0.2512], ["Cl", "1a", 0.7639, 0.9852, 0.7697], ["Cl", "1a", 0.9091, 0.6844, 0.2306]], "relaxed_in": "r²SCAN+U+rVV10 (U = 1.7 eV on Mn and 1 eV on V)", "starting_structure": "a guess, made by putting other elements into another crystal's structure, and relaxing or resizing it with learned potentials"}, "values": {"curie_temperature_K": 48, "mean_field_temperature_K": 150, "curie_weiss_temperature_K": 120, "model_keeps_the_order": true, "magnon_bandwidth_meV": 65, "spin_wave_stiffness_meV_Å2": 26, "exchange_stiffness_pJ_per_m": 0.33, "mean_spins_with_what_they_induce_μB": {"Mn": 4.0, "V": 2.0}, "chief_couplings": [{"pair": "Mn–V", "distance_Å": 3.51, "neighbours": 1, "J_meV": 20.4}, {"pair": "Mn–V", "distance_Å": 3.51, "neighbours": 1, "J_meV": 18.0}, {"pair": "Mn–V", "distance_Å": 3.54, "neighbours": 1, "J_meV": -0.6}, {"pair": "Mn–V", "distance_Å": 6.1, "neighbours": 1, "J_meV": 1.2}, {"pair": "V–V", "distance_Å": 6.03, "neighbours": 4, "J_meV": 1.0}, {"pair": "V–V", "distance_Å": 6.21, "neighbours": 2, "J_meV": -2.1}]}, "ground_state": {"method": "r²SCAN+U+rVV10", "program": "dft", "energy_above_hull_meV_per_atom": 0, "magnetic_order": "ferromagnetic"}, "notes_on_the_results": {"notes": ["They are fitted to E = −Σ J e·e over pairs of unit vectors, so a positive J favours parallel spins. There are 16 couplings, out to 7.1 Å, which take in those of longer bonds. Of the couplings, 9 are too small to tell from none, and taken as none. The fit has no separate term for 2 bonds within that reach, the shortest at 7.12 Å, so their couplings are either missing or taken in by others. The fit misses the energies by 0.41 meV per spin, where those energies span 42 meV per spin. With only 8 of the couplings it misses by 1.1, so the others may be standing in for something else, and the results are rough.", "All of one atom's couplings add up to: Mn +39.0, V +38.7 meV.", "In the model this order is stable against every small turn, so no spiral, canting or other order lies lower.", "The magnons are from linear spin-wave theory without anisotropy. Their stiffness is the geometric mean of three principal values that run from 7.0 to 100 meV Å².", "With the same couplings, quantum spins that all had one S would have mean-field and Curie–Weiss temperatures (S + 1)/S times as large as these classical ones. But the model's moments differ in size, and if the real spins do too, no such factor holds."]}, "run_times": {"this_property": ["r²SCAN+U+rVV10 single point, 29 runs (spin-polarised): from 16 s (8 atoms, 120 k-points) to 94 s (32 atoms, 30 k-points) on 16 vCPUs (Intel Xeon), summing to 17 min.", "UppASD, classical Heisenberg Monte Carlo temperature scan with the model's ground state and spin waves (2 spins and 7 couplings per cell, supercells of some thousands of spins): 14 s on 16 vCPUs (Intel Xeon).", "Together these used 4.5 vCPU-hours."]}}